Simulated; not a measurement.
{"formula": "Sc3Fe7Co2", "space_group": "R-3m", "property": "relaxed structure and formation energy", "method": {"name": "r²SCAN", "program": "dft", "known_error": "On magnetic metals in our tests, it missed measured formation enthalpies by 0.08 eV per atom and volumes by 2% on average. Its competing phases and elements may have used any of our builds. Put on one zero, their energies agreed within 0.13 meV per atom in nine of ten, but about one magnetic run in fifty ended in another state."}, "notes": ["A learned potential took the relaxation's first steps, and DFT finished it. No distortion of lower symmetry was looked for, except any that an order of spins or orbitals brings, so the crystal may be unstable against one.", "The hull is built from a list of measured and predicted phases of these elements, in the same method. Most of those were relaxed by a learned potential and then loosely by DFT, which in a few left the potential's cell as it was.", "In our tests the cohesive energies of 22 transition metals missed by 0.4 eV per atom on average, and a compound carries its elements' errors in proportion.", "The states at the Fermi level are averaged over about 0.1 eV.", "A label such as Sc1 counts that element's sites, in the structure's order.", "The formation energy is relative to hcp Sc (ferromagnetic in r²SCAN, unlike the real metal; the moments lower that metal by about 40 meV per Sc atom), ferromagnetic bcc Fe and ferromagnetic fcc Co (lower in r²SCAN than its usual form).", "Our list of phases has no other structure of this formula, so none was compared.", "r²SCAN puts the magnetic metals Cr, Fe and Co too low in energy beside many of their compounds, so one that has been made can seem unstable, most of all where that element is among its competing phases. In our tests, the formation energies of CoSb, Co₂P, Zr₂Co, HfCo₂, FeGe, FeSi and Cr₃Si lay about 0.1 to 0.2 eV per atom above measured ones, but those of Pt's alloys with Cr or Fe (CrPt₃, FePt, FePt₃ and Fe₃Pt) lay about as far below.", "r²SCAN can give a metal moments that are too large, or that the real one lacks, and can choose the wrong order."], "values": {"formation_energy_eV_per_atom": -0.137, "energy_above_hull_meV_per_atom": 73, "cohesive_energy_eV_per_atom": 4.65, "band_gap_eV": 0.0, "states_at_fermi_level_per_eV_per_atom": 0.5, "unenhanced_sommerfeld_coefficient_mJ_per_K2_per_mol_of_atoms": 1.17, "density_g_per_cm3": 6.31, "volume_Å3_per_atom": 14.11, "magnetic_order": "ferrimagnetic", "kind_of_order_is_decided_in_this_method": true, "net_moment_μB_per_formula_unit": 17.67, "dimensions_of_bonding": 3, "is_polar": false, "nearest_neighbours_Å": {"Fe–Co": 2.42, "Fe–Fe": 2.47, "Sc–Co": 2.87, "Sc–Fe": 2.87}, "neighbours": {"Sc1": "6 Co at 2.87 Å, 12 Fe at 3.16 Å and 2 Sc at 3.40 Å", "Sc2": "12 Fe (6 at 2.87, 3 at 2.92 and 3 at 2.94 Å) and 4 Sc (3 at 3.08 and 1 at 3.40 Å)", "Fe1": "6 Fe at 2.47 Å and 6 Sc at 2.92 Å [icosahedron]", "Fe2": "2 Co at 2.42 and 2.44 Å, 5 Fe (1 at 2.47, 2 at 2.48 and 2 at 2.49 Å) and 5 Sc (2 at 2.87, 1 at 2.94 and 2 at 3.16 Å) [icosahedron]", "Co": "6 Fe (3 at 2.42 and 3 at 2.44 Å), 3 Sc at 2.87 Å and 3 Co at 2.87 Å"}, "lowest_mixture_of_other_formulas": [{"formula": "Sc2Fe3Co", "space_group": "R-3m", "share_of_atoms": 0.721, "formation_energy_eV_per_atom": -0.25, "structure_is_from": "Alexandria"}, {"formula": "Fe4Co", "space_group": "I4/mmm", "share_of_atoms": 0.232, "formation_energy_eV_per_atom": -0.109, "structure_is_from": "Alexandria"}, {"formula": "Sc6Fe23", "space_group": "Fm-3m", "share_of_atoms": 0.046, "formation_energy_eV_per_atom": -0.105, "structure_is_by_analogy": true}], "energy_above_that_mixture_meV_per_atom": 73}, "structure": {"cell": {"a": 4.967, "c": 23.769}, "sites": [["Sc", "3a", 0, 0, 0], ["Sc", "6c", 0, 0, 0.143], ["Fe", "3b", 0, 0, 0.5], ["Fe", "18h", 0.1662, 0.8338, 0.251], ["Co", "6c", 0, 0, 0.333]], "relaxed_in": "r²SCAN", "before_relaxation": {"source": "a calculated one from the Alexandria database", "space_group": "R-3m", "cell": {"a": 4.872, "c": 24.001}, "sites": [["Sc", "3a", 0, 0, 0], ["Sc", "6c", 0, 0, 0.1428], ["Fe", "3b", 0, 0, 0.5], ["Fe", "18h", 0.1656, 0.8344, 0.2498], ["Co", "6c", 0, 0, 0.333]]}}, "run_times": {"relaxation_and_ground_state": ["The learned potential PET-OMat, first guess at the structure, which DFT may not use (12 atoms): 7 s on 4 vCPUs (AMD EPYC).", "r²SCAN single point, 2 runs (12 atoms, spin-polarised): 43 s (64 k-points) and 85 s (256 k-points, light settings) on 4 vCPUs (Intel Xeon).", "r²SCAN relaxation, 4 runs (spin-polarised): from 12 s (12 atoms, 256 k-points, 6 steps) to 5.9 min (12 atoms, 256 k-points, 11 steps) on 16 vCPUs, summing to 6.8 min.", "r²SCAN single point, 7 runs (12 atoms, 256 k-points, light settings): from 17 s to 85 s (spin-polarised) on 4 vCPUs (Intel Xeon), summing to 5.2 min.", "r²SCAN single point, 9 runs (spin-polarised): from 16 s (12 atoms, 500 k-points) to 39 s (24 atoms, 128 k-points, light settings) on 16 vCPUs, summing to 3.9 min.", "r²SCAN single point with band energies (12 atoms, 500 k-points, bands at 150 k-points, spin-polarised): 52 s on 16 vCPUs (Intel Xeon).", "Together these used 3.6 vCPU-hours."]}}